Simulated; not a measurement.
{"formula": "La6As3TeSe2", "space_group": "C2/m", "property": "plasma frequency and Fermi velocity", "method": {"name": "r²SCAN+rVV10", "program": "The DFT code and BoltzTraP2 26.3.1", "known_error": "In our tests on 28 metals, its plasma frequencies missed the measured ones by 13% in the median and were mostly too high, most of all in the magnets Fe and FeSn, at 1.7 and 2.6 times the measured."}, "notes": ["BoltzTraP2 interpolated the bands from 10112 irreducible k-points. The sums over the Fermi surface are at 300 K, without spin–orbit coupling. The plasma frequency is Drude's, unscreened. All electrons are taken to have one mean free path λ, which isn't calculated. Correlations that make electrons heavier are left out."], "values": {"plasma_frequency_eV": 3.7, "rms_fermi_velocity_1e5_m_per_s": 6.17, "resistivity_times_mean_free_path_1e-16_ohm_m2": 23.2, "lowest_plasma_frequency_eV": 3.55, "highest_plasma_frequency_eV": 3.86, "resistivity_times_mean_free_path_along_best_axis_1e-16_ohm_m2": 21.9, "resistivity_times_mean_free_path_along_worst_axis_1e-16_ohm_m2": 24.3}, "structure": {"cell": {"a": 19.131, "b": 4.366, "c": 8.791, "beta": 103.81}, "sites": [["La", "4i", 0.1648, 0, 0.0881], ["La", "4i", 0.1729, 0, 0.5803], ["La", "4i", 0.4986, 0, 0.7664], ["As", "2a", 0, 0, 0], ["As", "4i", 0.3345, 0, 0.668], ["Te", "2c", 0, 0, 0.5], ["Se", "4i", 0.3323, 0, 0.1658]], "relaxed_in": "r²SCAN+rVV10", "starting_structure": "a calculated one from the Alexandria database"}, "ground_state": {"method": "r²SCAN+rVV10", "program": "dft", "energy_above_hull_meV_per_atom": 11, "magnetic_order": "none"}, "notes_on_the_results": {"notes": ["The plasma frequency is 3.86 eV at 8° from the normal to the bc plane, 3.67 along b and 3.55 at 8° from c, with a root mean square of 3.70. On their own k-mesh, these sums have 0.41 states per eV and atom at the Fermi level.", "The resistivity times λ is 21.9 × 10⁻¹⁶ Ω m² at 4° from the normal to the bc plane, 23.4 along b and 24.3 at 4° from c, with a harmonic mean of 23.2."]}, "run_times": {"this_property": ["r²SCAN+rVV10 single point with band energies, 19 runs (12 atoms, 135 k-points): from 21 s (bands at 69 k-points) to 1.8 min (bands at 1,445 k-points) on 16 vCPUs (AMD EPYC), summing to 22 min.", "BoltzTraP2, band interpolation and Boltzmann transport, 4 runs (12 atoms, 5 bands): from 3 s (168 irreducible k-points) to 7 s (1,171 irreducible k-points) on 4 vCPUs (AMD EPYC), summing to 18 s.", "BoltzTraP2, band interpolation and Boltzmann transport, 2 runs (12 atoms, 5 bands): 27 s (3,554 irreducible k-points) and 5.1 min (10,112 irreducible k-points) on 32 vCPUs (AMD EPYC).", "Together these used 8.8 vCPU-hours."]}}